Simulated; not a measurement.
{"series": "XPS lines: Interstitials at interface 1, in a stack of amorphous HfO₂ between TaN(001) electrodes with 4.8 more O per nm², by the element", "what_changes": "the element. The atom with the hole differs too, as each member says", "about": "These values are gathered from the members' own records, and the series may have further members that aren't given here. A pair of members is compared in the methods that have both. The methods disagree on it if two put it in opposite orders, each by more than any stated margin, and it's otherwise too close to tell if one is within that margin. Signs are counted likewise. A percentage is null where the mean size is within the margin. Agreement between methods doesn't show that they're right.", "quantities": [{"quantity": "the change that the defect makes in an atom's O 1s binding energy, in eV", "methods_and_checks": ["XPS binding energies by ΔSCF in VASP 6.6.1, with plane waves to 420 eV and PAW potentials, in the meta-GGA r²SCAN, the meta-GGA LAK and the GGA PBEsol, each self-consistent. A binding energy is the total energy with one core electron taken from one atom, less the ground state's, with the atoms held. The valence electrons relax about the hole. The hole is spherical and has no spin, and the other core electrons are frozen, so there are no multiplets, spin–orbit splittings, satellites or widths. The structures were relaxed beforehand in our DFT code's r²SCAN. The runs have the one k-point (¼, ¼, 0), 0.2 eV of Gaussian smearing and no spin. The electron goes to the Fermi level, so the cell stays neutral. The hole's periodic images are removed by this study's own model of a Gaussian charge between grounded plates, with the oxide's calculated optical permittivity. The metal's electrons screen the hole, partly on its own atom, whose gain is counted in the bands within about 1 eV of the Fermi level. Holes are made only in the metal and within about 5.5 Å of it, since in so small a cell a further one and its images can pull the oxide's conduction band down to the Fermi level. The defect has the lowest form that a search found near its site, from starts that were built by rule or proposed by learned potentials. It's named as it was built, and its bonds show what it became. Only a few of the added and near atoms have a hole. Most near ones were picked for a bond to an added atom or for the largest change of their potential in our DFT code, so they aren't typical. The Fermi level sets its charge. Its own images are removed by that model too, with the static permittivity and a charge that is fitted to the far atoms' levels. Each binding energy is calculated as a difference from the same line in a gas, and put on an absolute scale by the measured O 1s at 539.9 eV in H₂O (as given in Huang, J. Chem. Theory Comput., 20, 7990, 2024). A shift uses no measured value. Against measurements, this study's HSE06 values (r²SCAN's at metals) were off on average by 0.32 eV (28.4%) in 55 shifts of atoms at interfaces or defects (with the right sign in 50 of the 51 of 0.3 eV or more), 0.33 eV (12.1%) in 16 shifts between layers (with the right sign in 16 of the 16 of 0.3 eV or more) and 0.42 eV (42% of a typical shift of 1 eV) in 38 lines counted from another element's or from a metal's Fermi level. Our marks are 25% with nine right signs in ten for each of the first two groups, and 0.5 eV for the third. By those, the first misses. Without GeO₂'s values, whose miss led us to change Ge's PAW file, the first group was 0.29 eV (26.6%) off, and the first misses. 49 more measured values have no calculated one. A measured peak's assignment to a bonding is itself often inferred, and some were measured on another shell, as Ga's and Ge's 3d. Of the shifts in the first two groups, O's 12 were 0.50 eV (32.1%) off. As a test of the frozen core, HSE06's shifts between gas molecules were set against all-electron ΔSCF in PySCF: O 1s was, on average over 15 shifts, 0.02 eV (1%) off. Each value is one atom's, in one small model, and atoms of one bonding differ by a few tenths of an eV in a glass. The core is frozen but for the hole."], "members": [{"member": "interstitial H, 1.8 Å into the amorphous HfO₂ from the electrode's outer plane at interface 1: O243, 2.2 Å from the defect's centre, with bonds to two Hf and one Ta", "r²SCAN": -0.32, "LAK": -0.34, "PBEsol": -0.28}, {"member": "interstitial O, 2.2 Å into the amorphous HfO₂ from the electrode's outer plane at interface 1: O198, 2.4 Å from the defect's centre, with bonds to three Hf", "r²SCAN": -0.31, "LAK": -0.32, "PBEsol": -0.27}], "agreement": {"margin": 0.1, "all methods": {"on_each_member's_sign": {"agree": 2, "disagree": 0}, "on_each_pair's_order": {"agree": 0, "disagree": 0, "too_close_to_tell": 1}}, "LAK against r²SCAN": {"on_each_member's_sign": {"agree": 2, "disagree": 0}, "on_each_pair's_order": {"agree": 0, "disagree": 0, "too_close_to_tell": 1}, "mean_difference": -0.015, "mean_absolute_difference_as_percent_of_the_mean_size": 4.8, "mean_absolute_difference_in_changes_between_members_as_percent_of_their_mean_size": null}, "PBEsol against r²SCAN": {"on_each_member's_sign": {"agree": 2, "disagree": 0}, "on_each_pair's_order": {"agree": 0, "disagree": 0, "too_close_to_tell": 1}, "mean_difference": 0.04, "mean_absolute_difference_as_percent_of_the_mean_size": 12.7, "mean_absolute_difference_in_changes_between_members_as_percent_of_their_mean_size": null}}}, {"quantity": "the change that the defect makes in an atom's Ta 4f binding energy, in eV", "methods_and_checks": ["XPS binding energies by ΔSCF in VASP 6.6.1, with plane waves to 420 eV and PAW potentials, in the meta-GGA r²SCAN, the meta-GGA LAK and the GGA PBEsol, each self-consistent. A binding energy is the total energy with one core electron taken from one atom, less the ground state's, with the atoms held. The valence electrons relax about the hole. The hole is spherical and has no spin, and the other core electrons are frozen, so there are no multiplets, spin–orbit splittings, satellites or widths. The structures were relaxed beforehand in our DFT code's r²SCAN. The runs have the one k-point (¼, ¼, 0), 0.2 eV of Gaussian smearing and no spin. The electron goes to the Fermi level, so the cell stays neutral. The hole's periodic images are removed by this study's own model of a Gaussian charge between grounded plates, with the oxide's calculated optical permittivity. The metal's electrons screen the hole, partly on its own atom, whose gain is counted in the bands within about 1 eV of the Fermi level. Holes are made only in the metal and within about 5.5 Å of it, since in so small a cell a further one and its images can pull the oxide's conduction band down to the Fermi level. The defect has the lowest form that a search found near its site, from starts that were built by rule or proposed by learned potentials. It's named as it was built, and its bonds show what it became. Only a few of the added and near atoms have a hole. Most near ones were picked for a bond to an added atom or for the largest change of their potential in our DFT code, so they aren't typical. The Fermi level sets its charge. Its own images are removed by that model too, with the static permittivity and a charge that is fitted to the far atoms' levels. Each binding energy is calculated as a difference from the same line in a gas. A shift uses no measured value. Against measurements, this study's HSE06 values (r²SCAN's at metals) were off on average by 0.32 eV (28.4%) in 55 shifts of atoms at interfaces or defects (with the right sign in 50 of the 51 of 0.3 eV or more), 0.33 eV (12.1%) in 16 shifts between layers (with the right sign in 16 of the 16 of 0.3 eV or more) and 0.42 eV (42% of a typical shift of 1 eV) in 38 lines counted from another element's or from a metal's Fermi level. Our marks are 25% with nine right signs in ten for each of the first two groups, and 0.5 eV for the third. By those, the first misses. Without GeO₂'s values, whose miss led us to change Ge's PAW file, the first group was 0.29 eV (26.6%) off, and the first misses. 49 more measured values have no calculated one. A measured peak's assignment to a bonding is itself often inferred, and some were measured on another shell, as Ga's and Ge's 3d. As a test of the frozen core, HSE06's shifts between gas molecules were set against all-electron ΔSCF in PySCF: Ta 4f was, in one shift, 0.02 eV (1%) too small. Each value is one atom's, in one small model, and atoms of one bonding differ by a few tenths of an eV in a glass. The core is frozen but for the hole."], "members": [{"member": "interstitial H, 1.8 Å into the amorphous HfO₂ from the electrode's outer plane at interface 1: Ta116, bonded to the added H, with bonds to five N, two O and one H", "r²SCAN": -0.11, "LAK": -0.1, "PBEsol": -0.1}, {"member": "interstitial N, 1.6 Å into the amorphous HfO₂ from the electrode's outer plane at interface 1: Ta116, bonded to the added N, with bonds to four N and two O", "note": "With the defect, 6 bonds beyond the defect's own atoms have formed or broken, so the changes include a rearrangement of the stack.", "r²SCAN": -0.49, "LAK": -0.42, "PBEsol": -0.61}, {"member": "interstitial O, 2.2 Å into the amorphous HfO₂ from the electrode's outer plane at interface 1: Ta116, bonded to the added O, with bonds to five N and three O", "r²SCAN": 0.12, "LAK": 0.12, "PBEsol": 0.1}], "agreement": {"margin": 0.1, "all methods": {"on_each_member's_sign": {"agree": 1, "disagree": 0, "too_close_to_tell": 2}, "on_each_pair's_order": {"agree": 3, "disagree": 0}}, "LAK against r²SCAN": {"on_each_member's_sign": {"agree": 2, "disagree": 0, "too_close_to_tell": 1}, "on_each_pair's_order": {"agree": 3, "disagree": 0}, "mean_difference": 0.0267, "mean_absolute_difference_as_percent_of_the_mean_size": 11.1, "mean_absolute_difference_in_changes_between_members_as_percent_of_their_mean_size": 11.5}, "PBEsol against r²SCAN": {"on_each_member's_sign": {"agree": 1, "disagree": 0, "too_close_to_tell": 2}, "on_each_pair's_order": {"agree": 3, "disagree": 0}, "mean_difference": -0.0433, "mean_absolute_difference_as_percent_of_the_mean_size": 20.8, "mean_absolute_difference_in_changes_between_members_as_percent_of_their_mean_size": 21.3}}}]}